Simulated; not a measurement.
{"formula": "Mn2B", "space_group": "I4/mcm", "property": "shifts of the vibrations at Γ with pressure", "method": {"name": "harmonic modes at Γ, from force constants by displacements in r²SCAN, in cells with 2% less and more volume, with the shape and atoms relaxed, in the same magnetic order", "program": "The DFT code, with our own scripts for the modes and their slopes", "known_error": "In our only test on a metal, Sb, the slope was nearly twice the measured one, while in 14 insulators without moments, half of 62 measured slopes, all under 10 cm⁻¹ per GPa, were met within 0.4."}, "notes": ["A Grüneisen parameter is −d ln ν/d ln V, and a slope is that times the frequency over the bulk modulus, both at zero pressure and 0 K.", "In our tests, two codes' Grüneisen parameters differed by up to 0.15 for lines above 170 cm⁻¹, and mostly by up to 0.4 for those from 90 to 150, and none under 90 was compared. For a line near 90 cm⁻¹ that pressure softens fast, they were −5.9 and −4.4.", "The magnetic order lowers the symmetry, and so splits some lines. Their means are given.", "The k-points can move a metal's low modes far: in our tests a denser mesh raised one by half in one metal, and made a large imaginary one real in another.", "Wavevectors q are in the reciprocal axes of the conventional cell.", "The remaining notes are on the crystal's structure and ground state.", "r²SCAN can give a metal moments that are too large, or that the real one lacks, and can choose the wrong order."], "caution": "Some of these results are doubtful; see the notes after them.", "values": {"highest_mode_slope_cm-1_per_GPa": 3.5, "highest_mode_gruneisen_parameter": 1.33, "least_gruneisen_parameter_of_modes_from_50_cm-1": 0.91, "modes": [{"frequency_cm-1": 155, "symmetry": "A2g", "allowed_in": "neither Raman nor infrared", "gruneisen_parameter": 8.3, "slope_cm-1_per_GPa": 5.8, "kinetic_energy_and_motion": "Mn 52%, B 48%"}, {"frequency_cm-1": 189, "symmetry": "B1g", "allowed_in": "Raman", "gruneisen_parameter": 5.41, "slope_cm-1_per_GPa": 4.6, "kinetic_energy_and_motion": "Mn 100%"}, {"frequency_cm-1": 268, "symmetry": "B1u", "allowed_in": "neither Raman nor infrared", "gruneisen_parameter": 1.68, "slope_cm-1_per_GPa": 2.0, "kinetic_energy_and_motion": "Mn 100%"}, {"frequency_cm-1": 270, "symmetry": "Eu", "allowed_in": "infrared", "gruneisen_parameter": 1.32, "slope_cm-1_per_GPa": 1.6, "kinetic_energy_and_motion": "Mn 96%"}, {"frequency_cm-1": 301, "symmetry": "B2g", "allowed_in": "Raman", "gruneisen_parameter": 1.89, "slope_cm-1_per_GPa": 2.6, "kinetic_energy_and_motion": "Mn 100%"}, {"frequency_cm-1": 303, "symmetry": "A1g", "allowed_in": "Raman", "gruneisen_parameter": 1.42, "slope_cm-1_per_GPa": 1.9, "kinetic_energy_and_motion": "Mn 100%"}, {"frequency_cm-1": 306, "symmetry": "Eg", "allowed_in": "Raman", "gruneisen_parameter": 0.91, "slope_cm-1_per_GPa": 1.3, "kinetic_energy_and_motion": "Mn 93%"}, {"frequency_cm-1": 343, "symmetry": "A2g", "allowed_in": "neither Raman nor infrared", "gruneisen_parameter": 6.78, "slope_cm-1_per_GPa": 10.5, "kinetic_energy_and_motion": "B 52%, Mn 48%; stretches Mn–B"}, {"frequency_cm-1": 469, "symmetry": "A2u", "allowed_in": "infrared", "gruneisen_parameter": 1.25, "slope_cm-1_per_GPa": 2.6, "kinetic_energy_and_motion": "B 91%; stretches Mn–B"}, {"frequency_cm-1": 559, "symmetry": "Eu", "allowed_in": "infrared", "gruneisen_parameter": 2.36, "slope_cm-1_per_GPa": 6.0, "kinetic_energy_and_motion": "B 87%; stretches Mn–B"}, {"frequency_cm-1": 592, "symmetry": "Eg", "allowed_in": "Raman", "gruneisen_parameter": 1.33, "slope_cm-1_per_GPa": 3.5, "kinetic_energy_and_motion": "B 93%; stretches Mn–B"}], "bulk_modulus_GPa": 222, "percent_change_of_axes_for_1_percent_of_volume": {"a": 0.31, "c": 0.39}}, "structure": {"cell": {"a": 5.097, "c": 4.229}, "sites": [["Mn", "8h", 0.1625, 0.6625, 0], ["B", "4a", 0, 0, 0.25]], "relaxed_in": "r²SCAN", "starting_structure": "a measured one from the Crystallography Open Database"}, "ground_state": {"method": "r²SCAN", "program": "dft", "energy_above_hull_meV_per_atom": 40, "magnetic_order": "ferrimagnetic"}, "notes_on_the_results": {"notes": ["In frozen waves, with the same functional and other k-points, the mode nearest to the one at 592 cm⁻¹ lies at 619, so that frequency is doubtful.", "If it's really a metal, free electrons largely hide the infrared lines.", "Its harmonic spectrum, by frozen waves, has a mode of 67i cm⁻¹ at q = (1/4, 1/4, 0), so the crystal may distort at 0 K, and all of this is for the undistorted structure. r²SCAN can invent an imaginary mode in a magnetic metal: in our test it gave a stable ferromagnet (hcp Co) a large one, in two programs.", "The remaining notes are on the crystal's structure and ground state.", "In its magnetic order, a distortion strains the crystal by up to 1.0% and shifts atoms by up to 0.01 Å, which is averaged out in the structure that is given."]}, "run_times": {"this_property": ["r²SCAN relaxation in a fixed cell, 6 runs (6 atoms, 12×12×12 k-mesh, spin-polarised): from 19 s (2 steps) to 31 s (4 steps) on 16 vCPUs (AMD EPYC), summing to 2.6 min.", "r²SCAN finite-difference Γ-point phonons with their ground state, 3 runs (6 atoms, 12×12×12 k-mesh, spin-polarised): 13 to 15 min each on 16 vCPUs (AMD EPYC), summing to 41 min.", "Together these used 12 vCPU-hours."]}}